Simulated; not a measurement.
{"formula": "Au3In2Ga2", "space_group": "C2/m", "property": "Mössbauer parameters", "of": {"nucleus": "197Au"}, "method": {"name": "r²SCAN", "program": "dft", "known_error": "Those of linear gold(I) were 11 to 38% too small, and those of square-planar gold(III) up to 1.9 mm/s off, most of all where the measured one is near zero."}, "notes": ["Spin–orbit coupling is left out, which can move the gradients at and beside Au and In. In our tests it moved some heavy elements' by next to nothing, and Bi's in Bi₂Se₃ by over half.", "The line was fitted to shifts from −1.47 to +2.45 mm/s, so one outside that range may be further off."], "structure": {"cell": {"a": 12.883, "b": 3.821, "c": 6.776, "beta": 119.07}, "sites": [["Au", "2a", 0, 0, 0], ["Au", "4i", 0.123, 0, 0.6866], ["In", "4i", 0.4218, 0, 0.6567], ["Ga", "4i", 0.2221, 0, 0.1346]], "relaxed_in": "r²SCAN", "starting_structure": "a calculated one from the Alexandria database"}, "values": {"sites": {"Au1": {"isomer_shift_mm_per_s": null, "quadrupole_splitting_mm_per_s": -2.94, "Vzz_1e21_V_per_m2": -27.7, "asymmetry": 0.03, "Vzz_axis": "towards a neighbouring Ga"}, "Au2": {"isomer_shift_mm_per_s": null, "quadrupole_splitting_mm_per_s": -2.01, "Vzz_1e21_V_per_m2": -18.9, "asymmetry": 0.17, "Vzz_axis": "at 49° to its shortest bond (to Ga)"}}}, "ground_state": {"method": "r²SCAN", "program": "dft", "energy_above_hull_meV_per_atom": 90, "magnetic_order": "none"}, "notes_on_the_results": {"notes": ["The parameters are for atoms at rest. Velocities are for the γ ray of 77.3 keV. The splitting has the sign of eQVzz, for the ground level's tabulated quadrupole moment Q of +547 mb (Stone, IAEA, INDC(NDS)-0833, 2021). A site's number counts its element's sites in the structure's order.", "At Au1 the isomer shift comes out as +4.08 mm/s.", "At Au2 the isomer shift comes out as +3.70 mm/s.", "By Löwdin's projections in the DFT code, Au1's d orbitals hold 9.59 electrons, and dxy + dx²−y² − (dxz + dyz)/2 − dz² is +0.06, with z along the axis of Vzz; Au2's d orbitals hold 9.60 electrons, and dxy + dx²−y² − (dxz + dyz)/2 − dz² is +0.04, with z along the axis of Vzz. These counts move charge from anions to cations, so they compare only between sites with like neighbours, and to about 0.03 electron. A positive imbalance makes Vzz more positive, but uneven p orbitals, which aren't counted, often outweigh it.", "The isomer shift is against a source in Pt, from the density at the nucleus by a straight line that is fitted to the measured shifts of 12 sites. It misses those by nearly a fifth of their range, so the shift isn't given as a value."]}, "run_times": {"this_property": ["r²SCAN single point with electric field gradients (7 atoms, 2,940 k-points): 46 s on 16 vCPUs (Intel Xeon).", "r²SCAN single point with electric field gradients on a coarser k-mesh as a check (7 atoms, 1,296 k-points): 23 s on 4 vCPUs (AMD EPYC).", "r²SCAN single point (7 atoms, 648 k-points): 11 s on 16 vCPUs (AMD EPYC).", "Together these used 17 vCPU-minutes."]}}